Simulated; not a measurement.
{"formula": "CmFeAsO", "space_group": "P4/nmm", "property": "relaxed structure and formation energy", "method": {"name": "r²SCAN", "program": "dft", "known_error": "On compounds of Pa to Cm in our tests, with or without rVV10, it missed over 50 measured formation enthalpies by 0.07 to 0.08 eV per atom and 147 volumes by 2.2% on average."}, "notes": ["DFT took every step of the relaxation. No distortion of lower symmetry was looked for, except any that an order of spins or orbitals brings, so the crystal may be unstable against one.", "The values with spin–orbit coupling rest on a further run, with no atom moved and the spins started along c. All the others leave it out. With Pa to Cm we haven't tested the coupling's effect on the formation energy against measurement, and it can differ much between functionals and between programs.", "The hull is built from a list of measured and predicted phases of these elements, in the same method. Most of those were relaxed by a learned potential and then loosely by DFT, which in a few left the potential's cell as it was.", "In our tests the cohesive energies of 22 transition metals missed by 0.4 eV per atom on average, and a compound carries its elements' errors in proportion.", "In our tests the cohesive energies of Th to Cm missed by up to 1 eV per atom.", "The density takes Cm's mass number as 247.", "Our list of phases has no other structure of this formula, so none was compared.", "Nearly all the compounds of Cm from which the hull is built are copies of like elements' compounds, so a missing competing phase is likelier than usual.", "Curium has no stable isotope, so this crystal is radioactive.", "Its gap is called direct or indirect in the zone of the magnetic cell, which is twice as large as the crystal's primitive cell and folds its bands.", "In square sheets of Fe in tetrahedra, r²SCAN gives moments that are too large, and often a gap. Real crystals with such sheets are mostly metals, with smaller moments or, as in FeSe and LiFeAs, no magnetic order.", "r²SCAN can choose the wrong magnetic order, or give one to a crystal that really has none."], "caution": "Some of these results are doubtful; see the notes after them.", "values": {"formation_energy_eV_per_atom": -1.87, "energy_above_hull_meV_per_atom": 0, "cohesive_energy_eV_per_atom": 5.41, "band_gap_eV": 0.34, "gap_is_direct": true, "least_direct_gap_eV": 0.34, "density_g_per_cm3": 9.62, "volume_Å3_per_atom": 16.99, "magnetic_order": "antiferromagnetic", "kind_of_order_is_decided_in_this_method": true, "net_moment_μB_per_formula_unit": 0.0, "formation_energy_with_spin_orbit_eV_per_atom": -1.856, "band_gap_with_spin_orbit_eV": 0.33, "dimensions_of_bonding": 3, "is_polar": false, "nearest_neighbours_Å": {"Cm–O": 2.31, "Fe–As": 2.43}, "neighbours": {"Cm": "4 O at 2.31 Å and 4 As at 3.29 Å [CmO₄As₄ square antiprism]", "Fe": "4 As at 2.43 Å and 4 Fe at 2.80 Å [FeAs₄ tetrahedron]", "As": "4 Fe at 2.43 Å and 4 Cm at 3.29 Å", "O": "4 Cm at 2.31 Å"}, "shortest_distances_of_other_pairs_Å": {"Cm–Cm": 3.68, "Cm–Fe": 3.71}, "lowest_mixture_of_other_formulas": [{"formula": "Cm2O3", "space_group": "Ia-3", "share_of_atoms": 0.417, "formation_energy_eV_per_atom": -3.499, "structure_is_by_analogy": true}, {"formula": "FeAs", "space_group": "Pnma", "share_of_atoms": 0.321, "formation_energy_eV_per_atom": -0.105, "structure_is_from": "the Materials Project"}, {"formula": "CmAs", "space_group": "Fm-3m", "share_of_atoms": 0.167, "formation_energy_eV_per_atom": -1.618}, {"formula": "Fe14As", "space_group": "P-1", "share_of_atoms": 0.096, "formation_energy_eV_per_atom": -0.029, "structure_is_from": "our own calculations"}], "energy_above_that_mixture_meV_per_atom": -105}, "structure": {"origin_choice": 2, "cell": {"a": 3.958, "c": 8.677}, "sites": [["Cm", "2c", 0.25, 0.25, 0.362], ["Fe", "2a", 0.75, 0.25, 0], ["As", "2c", 0.25, 0.25, 0.8366], ["O", "2b", 0.75, 0.25, 0.5]], "relaxed_in": "r²SCAN", "before_relaxation": {"source": "a guess, made by putting other elements into another crystal's structure, with its cell estimated from like compounds, by learned potentials and a fit to DFT's volumes", "space_group": "P4/nmm", "origin_choice": 2, "cell": {"a": 3.937, "c": 8.862}, "sites": [["Cm", "2c", 0.25, 0.25, 0.3761], ["Fe", "2a", 0.75, 0.25, 0], ["As", "2c", 0.25, 0.25, 0.8182], ["O", "2b", 0.75, 0.25, 0.5]]}}, "notes_on_the_results": {"notes": ["Through its 4 As and 4 O, Cm shares faces with 4 Cm, edges with 4 Cm and 4 Fe, and corners with 4 Cm and 8 Fe. Through its 4 As, Fe shares edges with 4 Cm and 4 Fe, and corners with 8 Cm and 4 Fe (Fe–As–Fe 109°).", "The formation energy is relative to antiferromagnetic distorted double hcp Cm, ferromagnetic bcc Fe, black As (not its usual form) and O₂ molecules.", "The relaxed crystal is itself among the listed phases, one built by analogy with a form of SmFeAsO.", "In its magnetic order, a distortion strains the crystal by up to 1.1%, which is averaged out in the structure that is given.", "Spin–orbit coupling changes the gap by at most a third, and on average narrows the direct gaps by under a third of the least one, so the bands are taken not to be inverted by it."]}, "run_times": {"relaxation_and_ground_state": ["r²SCAN single point, 13 runs (spin-polarised): from 37 s (8 atoms, 64 k-points) to 2.6 min (8 atoms, 256 k-points, light settings) on 4 vCPUs (Intel Xeon), summing to 18 min.", "r²SCAN single point, 11 runs (16 atoms, spin-polarised): from 12 s to 56 s (both of those: 128 k-points, light settings) on 16 vCPUs, summing to 5.7 min.", "r²SCAN relaxation, 2 runs (spin-polarised): 43 s (8 atoms, 294 k-points, 10 steps) and 6.0 min (16 atoms, 128 k-points, 8 steps) on 16 vCPUs.", "r²SCAN single point with band energies, 4 runs (16 atoms, spin-polarised): from 28 s (48 k-points, bands at 10 k-points) to 1.8 min (150 k-points, bands at 150 k-points) on 16 vCPUs, summing to 4.1 min.", "r²SCAN+SOC single point with band energies, 2 runs (16 atoms, 48 k-points): 6.8 min (bands at 10 k-points) and 14 min (with a search for the band edges over many further k-points) on 16 vCPUs.", "Together these used 11 vCPU-hours."]}}